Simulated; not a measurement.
{"material": "amorphous Si₉₂B₈ oxynitride with 7% N", "family": "silicate glasses and oxynitrides", "design": {"base": "Si", "second": "B", "second_percent": 8, "third": null, "third_percent": 0, "fourth": null, "fourth_percent": 0, "nitrogen": 7}, "nominal_atomic_percent": {"B": 2.76, "N": 4.58, "O": 60.86, "Si": 31.79}, "method": "The learned potential PET-MAD-S 1.6 cooled 6 melts of about 100 atoms (starting temperature 4400 to 4500 K) at 120 K/ps, with its pressure corrected to DFT's, to 45% of their starting temperature, and then to 300 K in a few ps. r²SCAN+rVV10 then relaxed each glass's atoms and volume at 0 K. Springs kept the hot anions from pairing. So fast a quench leaves more disorder than a real glass has, and the composition may really crystallise or unmix. VASP then calculated the cells in r²SCAN+rVV10 at one k-point, without spin. A cell counts as relaxed if no force is over 0.15 eV/Å. A learned potential proposes how the ions follow a strain or a field, and directions in which it slides are pinned. That can leave one cell's modulus a fifth too high. The moduli are Voigt's averages, an upper bound. Neighbours are counted within 1.32 times the cation's usual distance to its three nearest anions, and their means are over the cations. The mean bond length averages each kind of bond's median. The formation energy is from the elements' crystals and molecules, whose runs had their own cutoff and k-meshes, with no correction. The electrons' responses are plain r²SCAN's. The spectrum is of independent electrons on a finer mesh, with the empty bands raised by HSE06's shift. Tauc's line is fitted where α is 30,000 to 200,000 per cm, and no gap is given where it ends well below the cells' lowest transitions. The index is at 633 nm, from ε∞ in a finite field, with that spectrum's dispersion.", "check_against_measurements": {"summary": "Against measurements on dense films and bulk glasses of oxides and oxynitrides, this method's mean error, and its root-mean-square error in a change, were: density 1% low and 5% (45 cases); Young's modulus 18% low and 21% (29 cases); index 1% high and 3% (34 cases); dielectric constant κ 3% low and 37% (76 cases); Tauc gap 13% low and 23% (31 cases, and 1 with no value). Over amorphous materials of all sorts, they were 1% high and 2% for 50 bond lengths, and 1% high and 13% for 53 coordination numbers. No formation energy or thermal conductivity was compared.", "properties": {"density": {"bar": "met", "least_change_taken_as_resolved": "12%"}, "Young's modulus": {"bar": "missed, with an error in a change of 21% (23% among films), against a bar of 11% and 64% for predicting no change", "least_change_taken_as_resolved": "26%"}, "refractive index": {"bar": "missed, with an error in a change of 4.1% among films, against a bar of 3.5% and 19% for predicting no change", "least_change_taken_as_resolved": "7%"}, "dielectric constant κ": {"bar": "missed, with an error in a change of 37% (45% among films), against a bar of 15% and 90% for predicting no change", "least_change_taken_as_resolved": "57%"}, "Tauc gap": {"bar": "missed, with an error in a change of 23%, against a bar of 9% and 39% for predicting no change", "least_change_taken_as_resolved": "26%"}, "mean bond length": {"bar": "missed, with an error in a change of 2.7% among films, against a bar of 2% and 22% for predicting no change", "least_change_taken_as_resolved": "4%"}, "mean coordination number": {"bar": "missed, with an error in a change of 13% (15% among films), against a bar of 10% and 69% for predicting no change", "least_change_taken_as_resolved": "17%"}}}, "density_g_per_cm3": {"mean": 2.207, "standard_error": 0.034, "cells": 6}, "youngs_modulus_gpa": {"mean": 69.993, "standard_error": 2.388, "cells": 6}, "refractive_index": {"mean": 1.488, "standard_error": 0.01, "cells": 4}, "static_dielectric_constant": {"mean": 3.845, "standard_error": 0.111, "cells": 4}, "tauc_gap_ev": {"mean": 7.367, "standard_error": 0.104, "cells": 4}, "mean_coordination": {"mean": 3.918, "standard_error": 0.004, "cells": 6}, "mean_bond_length_angstrom": {"mean": 1.619, "standard_error": 0.001, "cells": 6}, "formation_energy_ev_per_atom": {"mean": -2.758, "standard_error": 0.012, "cells": 6}, "reuss_lower_bound_on_youngs_modulus_gpa": 59.171, "neighbours": {"B": {"N": {"number": 0.375, "median_distance_angstrom": 1.443}, "O": {"number": 2.625, "median_distance_angstrom": 1.369}}, "N": {"B": {"number": 0.214, "median_distance_angstrom": 1.443}, "Si": {"number": 2.679, "median_distance_angstrom": 1.734}}, "O": {"B": {"number": 0.115, "median_distance_angstrom": 1.369}, "Si": {"number": 1.891, "median_distance_angstrom": 1.623}}, "Si": {"N": {"number": 0.391, "median_distance_angstrom": 1.734}, "O": {"number": 3.604, "median_distance_angstrom": 1.623}}}, "spectrum": {"note": "Near and below the gap it includes the defect states that so fast a quench leaves.", "photon_energy_ev": [6.4, 6.9, 7.4, 7.9, 8.4, 8.9, 9.4, 9.9, 10.4], "epsilon_2": [0.016, 0.029, 0.062, 0.096, 0.218, 0.448, 0.745, 1.142, 1.527]}, "notes_on_the_results": {"remarks": ["HSE06's highest filled and lowest empty levels at Γ, which may be a defect's, lie 6.49, 5.90, 5.43, 5.98 eV apart in the cells. It puts the six levels on each side of the gap 1.04 eV further apart, on average, than r²SCAN does.", "Tauc's line is fitted to the cells' mean r²SCAN spectrum of independent electrons, raised by that much, where α is 30,000 to 200,000 cm⁻¹. α first reaches 10,000 cm⁻¹ at 7.00 eV and 100,000 cm⁻¹ at 8.80 eV.", "The cells' own indices are 1.479, 1.517, 1.473, 1.482, and those cells' mean density is 2.214 g/cm³."]}, "run_times": ["melt and quench on the learned potential PET-MAD-S 1.6 (with VASP's single points, to correct its pressure), 6 runs (99 to 101 atoms): 9,198 to 9,739 s each on 4 vCPUs (AMD EPYC).", "r²SCAN+rVV10 relaxation in VASP, 6 runs (99 to 101 atoms): 228 to 748 s each on 16 vCPUs (AMD EPYC, Intel Xeon).", "r²SCAN response to a field in VASP, 4 runs (99 to 101 atoms): 1,041 to 1,917 s each on 16 vCPUs (AMD EPYC).", "r²SCAN response to a field in VASP (again, by damped steps, as the Born charges had missed their sum rule), 2 runs (101 atoms): 858 to 2,435 s each on 16 vCPUs (AMD EPYC, Intel Xeon).", "r²SCAN+rVV10 force constants in VASP, 4 runs (99 to 101 atoms): 668 to 848 s each on 16 vCPUs (AMD EPYC).", "r²SCAN+rVV10 elastic constants in VASP, 6 runs (99 to 101 atoms): 670 to 1,989 s each on 16 vCPUs (AMD EPYC, Intel Xeon).", "HSE06 levels in VASP, 4 runs (99 to 101 atoms): 126 to 182 s each on 16 vCPUs (AMD EPYC).", "r²SCAN optical spectrum in VASP, 4 runs (99 to 101 atoms): 372 to 577 s each on 16 vCPUs (AMD EPYC, Intel Xeon)."]}